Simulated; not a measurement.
{"formula": "Ba3CaO4", "space_group": "Amm2", "property": "surface energy and band edges", "of": {"face": "(1 0 0)", "terminations": ["Ba2O2, with BaCaO2 at 2.66 Å beneath it as cut", "BaCaO2, with Ba2O2 at 2.66 Å beneath it as cut"]}, "method": {"name": "r²SCAN on a slab, with HSE06 for the band edges that are marked so", "program": "dft", "known_error": "In our tests on ten faces, ionisation energies were on average 0.4 eV off in HSE06 and 0.8 in r²SCAN, and up to 1.1 and 1.7 too low (MgO), and seven faces' affinities 0.3 and 0.4 eV off on average, and up to 0.9 and 1.2; the surface energy is untested."}, "notes": ["Those differ slightly, which adds to the error of any difference between the runs, and can by itself fail a check.", "The cut breaks 9.9 Ba–O (2.66 to 2.69 Å) and 3.3 Ca–O (2.67 Å) bonds per nm², for the two new faces together.", "The slab's two sides differ, so its energy and stress are their means, and any pair of numbers is in the order of the terminations.", "The slab is bare and stoichiometric. A learned potential (PET-OMat) chose its cut and starting positions, from which r²SCAN relaxed it, with its middle held. A reconstruction may have been missed.", "The remaining notes are on the crystal's structure and ground state.", "The gap in r²SCAN is typically 20 to 30% too narrow, by our tests."], "caution": "Some of these results are doubtful; see the notes after them.", "values": {"mean_surface_energy_J_per_m2": null, "ionisation_energy_eV": [2.71, 3.49], "electron_affinity_eV": [-0.08, 0.71], "ionisation_energy_hse06_eV": [3.31, 4.13], "electron_affinity_hse06_eV": [-0.44, 0.38], "mean_tensile_surface_stress_averaged_over_directions_N_per_m": 1.4, "outer_atoms_move_out_from_slab_middle_A": [{"Ba": -0.04, "O": {"least": -0.41, "greatest": -0.03}}, {"Ba": 0.1, "Ca": -0.36, "O": -0.17}]}, "structure": {"cell": {"a": 5.317, "b": 7.775, "c": 7.768}, "sites": [["Ba", "2a", 0, 0, 0], ["Ba", "4e", 0.5, 0.2499, 0.246], ["Ca", "2a", 0, 0, 0.4725], ["O", "2b", 0.5, 0, 0.5049], ["O", "2b", 0.5, 0, 0.9955], ["O", "4d", 0, 0.2205, 0.2879]], "relaxed_in": "r²SCAN", "starting_structure": "a calculated one from the Open Quantum Materials Database", "slab": {"atoms": 32, "thickness_A": 21.3, "surface_cell": {"a": 5.5, "b": 5.5, "gamma": 90.1}}}, "ground_state": {"method": "r²SCAN", "program": "dft", "energy_above_hull_meV_per_atom": 103, "magnetic_order": "none"}, "notes_on_the_results": {"notes": ["Relaxed in a learned potential, the crystal would itself distort in this face's cell. That may have lowered the surface energy by up to 0.04 J/m², so it isn't given as a value. The slab's free planes may have distorted too, so its other values are less sure.", "The slab's lowest empty level lies 0.7 eV below the crystal's conduction band. It isn't counted as a state of the face, since it is bound by under 0.7 eV, if at all, and so probably spreads into the vacuum."]}, "run_times": {"this_property": ["The learned potential PET-OMat, first guess at the structure, which DFT may not use (8 atoms): 9 s on 4 vCPUs (AMD EPYC).", "The learned potential PET-OMat, screening and relaxations of candidate slabs, 4 runs (at most 128 atoms): from 62 s (1 face) to 4.8 min (12 faces) on 16 vCPUs (AMD EPYC), summing to 10 min.", "r²SCAN single point, 6 runs: from 6 s (8 atoms, 80 k-points) to 94 s (8 atoms, 1,485 k-points) on 4 vCPUs, summing to 4.9 min.", "r²SCAN single point, 4 runs (cell with vacuum): from 28 s (40 atoms, 12 k-points) to 7.3 min (64 atoms, 55 k-points) on 16 vCPUs (Intel Xeon), summing to 12 min.", "r²SCAN single point (64 atoms, 8 k-points, cell with vacuum): 4 s on one H100 GPU.", "r²SCAN single point, 6 runs: from 5 s (8 atoms, 80 k-points) to 72 s (24 atoms, 12 k-points, cell with vacuum) on 4 vCPUs, summing to 3.0 min.", "r²SCAN relaxation in a fixed cell, 2 runs (24 atoms, cell with vacuum): 28 s (9 k-points, 7 steps) and 40 s (12 k-points, 4 steps) on 4 vCPUs.", "r²SCAN relaxation in a fixed cell (32 atoms, 9 k-points, cell with vacuum, 9 steps): 77 s on 4 vCPUs (Intel Xeon Platinum 8488C).", "r²SCAN relaxation in a fixed cell (40 atoms, 12 k-points, cell with vacuum, 8 steps): 37 s on 16 vCPUs (Intel Xeon).", "r²SCAN single point with band energies, 2 runs (cell with vacuum): 46 s (32 atoms, 16 k-points, bands at 24 k-points) and 54 s (40 atoms, 12 k-points, bands at 22 k-points) on 16 vCPUs (Intel Xeon).", "r²SCAN single point with band energies (8 atoms, 54 k-points, bands at 1 k-point): 7 s on 4 vCPUs (Intel Xeon 6975P-C).", "HSE06 single point with band energies (8 atoms, 54 k-points, bands at 1 k-point): 10 s on 16 vCPUs (Intel Xeon).", "HSE06 single point, 2 runs (24 atoms, cell with vacuum): 36 s (9 k-points) and 46 s (6 k-points) on 16 vCPUs (Intel Xeon).", "r²SCAN single point (32 atoms, 16 k-points, cell with vacuum): 97 s on 4 vCPUs (AMD EPYC 9R45).", "r²SCAN single point, 3 runs (32 atoms, cell with vacuum): from 37 s (16 k-points) to 3.7 min (110 k-points) on 16 vCPUs, summing to 6.1 min.", "Together these used 9.4 vCPU-hours and 4 s of an H100.", "These runs were for 6 cuts of its faces together."]}}